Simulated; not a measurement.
{"title": "Selective deposition: the packing of a layer of SiMe₃(NHSiMe₃) [hexamethyldisilazane] on amorphous SiO₂ with 4.1 OH per nm²", "series": [{"series": "Selective deposition: a layer of SiMe₃(NHSiMe₃) [hexamethyldisilazane] on each surface", "what_changes": "the surface"}, {"series": "Selective deposition: a layer of each inhibitor on amorphous SiO₂ with 4.1 OH per nm²", "what_changes": "the inhibitor"}], "layer": "a layer of SiC₃H₉ from SiMe₃(NHSiMe₃), held by Si–O bonds, in place of some of the face's H", "equation": "SiMe₃(NHSiMe₃) + H* → SiC₃H₉* + SiC₃H₁₁N", "notation": "A star marks what is bound to the surface.", "method": {"slab": "The slab was cut from a glass that the learned potential PET-MAD-S 1.6 quenched from the melt, and that r²SCAN+rVV10 relaxed to zero stress. Its lower part is held, and the cut bonds there are capped with H or OH. That potential chose which silanols to condense, and annealed the top, and r²SCAN+rVV10 then chose among several forms. For this record DFT relaxed all but the 34 held atoms of the slab's 101 (Si₂₉H₁₂O₆₀), in a periodic cell of 12.05 by 12.04 Å at 91° (1.45 nm²) that is 27.5 Å high.", "dft": "Plane-wave PAW DFT in our DFT code, with a cutoff of 540 eV (around which the plane waves fade out), the Γ point alone, Gaussian smearing of 0.01 eV and a dipole correction. Each gas is one molecule in a box, at the same cutoff. Structures were converged on r²SCAN+rVV10's own forces, nearly always to 0.04 eV/Å, and to 0.1 unless a doubt says otherwise, by our optimiser, in which a learned potential only chooses the next point. Each energy is then a single point with a search for lower electronic states, magnetic ones included. The values in HSE06-D3(BJ), optB88-vdW, rev-vdW-DF2 and ωB97M-V are such single points on r²SCAN+rVV10's structures, and not those methods' own minima or saddles. VASP 6.6.1 repeated r²SCAN+rVV10's single points, with its own PAW datasets and a cutoff of 600 eV.", "form": "Its form is the product of a first reaction on the clean face: exchange of its NHSiMe₃ with the face's O–H.", "search": "Molecules were added one at a time, from 405 starts in all, which the potential PET-MAD (PET-MAD-S 1.6, learned from r²SCAN without spin), with D3(BJ) added, relaxed and ranked. In that search each took the lowest site that was left, and the earlier ones kept theirs, though DFT may have preferred other sites at each coverage. The best were also annealed from 450 K with a second learned potential. At each listed coverage DFT took a few steps from the best few of each search, and relaxed the lowest. A lower packing may exist.", "lower_forms": "In r²SCAN+rVV10, a start from the packing of an inhibitor with other tails found the cell with 3 molecules 0.20 eV lower and the cell with 4 molecules 0.15 eV lower. DFT relaxed each such form, in which molecules or protons have moved, and perhaps some of the face's own atoms and bonds. The energies below are the lowest forms', but the structures, their other properties and the run times are the first search's. The energy of taking one molecule from the full layer, or of filling its hole, doesn't use that other inhibitor's packing. r²SCAN+rVV10 in VASP wasn't run on all those forms, so some energies lack it."}, "known_errors": ["This method's transition states missed our check against measurements: r²SCAN+rVV10 put 18 of 19, mostly of small molecules on silicon and metals, lower against the gas than experiments do, and was off by 0.38 eV on average (76% of their mean size, or 3.7 decades in a rate at 250 °C), and rev-vdW-DF2 by 0.30 eV (59%). A second check judged r²SCAN+rVV10's mean errors by pass marks that we fixed beforehand. Its measurements are mostly of small molecules, and its desorptions mostly of weakly bound ones, near 200 K. The 55 free-energy barriers to desorption from metals were 22% off, mostly too high, which passes, but is no better than guessing one value for all (rev-vdW-DF2 was 30% off, mostly too low, and misses). Without Au and Ag r²SCAN+rVV10's error is 32%, which would miss. The 31 on bare oxides and graphite were 18% off, which passes (rev-vdW-DF2 was 29% off, and misses). The 20 prefactors of desorption were 1.5 decades off, mostly too high, which only just passes, but is no better than guessing one value for all. The 16 free-energy barriers to a first reaction on metals were 26% off, mostly too low, which misses (rev-vdW-DF2 was 26% off, mostly too low, and misses). The 14 free-energy barriers to a layer's decomposition on metals were 51% off, mostly too high, which misses, and is no better than guessing one value for all (rev-vdW-DF2 was 50% off, and misses). The worst was four times too high, in a perfect layer that left its fragments no free site, and 3 more layers gave no value. The 10 chances that a precursor reacts at a collision were 4.2 decades off, too high in 8, which misses, and is no better than guessing one value for all (rev-vdW-DF2 was 4.0 decades off, too high in 8, and misses). About half of those references are our estimates from the dose that saturates a face, whereas the calculation is for its best site. The 12 chances that H₂ or CH₄ reacts at a collision with a metal were 1.6 decades off, too high in 12, which passes (rev-vdW-DF2 was 1.0 decades off, too high in 10, and passes). The 43 full layers' densities were 27% off, which misses. On metals the outcome was right for 42 of 43 molecules that react on heating, and 18 of 27 that leave whole, which misses. Another 5 of its slowest cases hadn't ended. No rate was checked for a precursor of Mo, Ru or Hf, on a native oxide, or for any precursor on a layer.", "Of 30 random early layers that were searched again, twice as hard and from another seed, 28 (nine on conductors) were compared in r²SCAN+rVV10, as the other two had since been given another form. The full layer's count changed in 10 (36%), by one molecule in seven and by two in three, so its density is rough. At the same coverage the mean energy of adding moved by 0.05 eV on average (4% of its mean size), either way. The first molecule's moved by over 0.1 eV in five, and by 0.69 eV (32%) at most.", "This is one patch of 1.5 nm² of one glass, whose sites differ from each other and from other patches'. It has strained small rings, and hollows about 5 Å deep.", "Every molecule takes one form, that of the first on the clean face, and counts only if it lies about as close to the face as that. Later reactions, such as further bonds to the face or cross-links, are left out, as are the barriers to adding each molecule. The cell holds a whole number of molecules, so the density comes in steps of 0.69 per nm². A real layer has disorder and gaps that so small a cell can't show.", "Energies are electronic ones, extrapolated to no smearing, with no zero-point, thermal or entropy terms and no spin–orbit coupling. They hold for this slab and coverage, and the slab's size wasn't varied for this case.", "These are calculated steps on ideal slabs, and no forecast of whether or where a film grows, even where the methods agree. A rule that we built on such steps called 22 of 50 published cases of selective deposition rightly (44%), where always saying “no selectivity” gets 25.", "The SiO₂ slab isn't in its lowest form. The values here count from the slab as it was prepared, unless they say otherwise."], "coverages": {"about": "An energy of adding is the equation's, for each molecule that was added since the row before, and is negative where that is favourable. Heights are those of each molecule's top atom above the clean face's four highest heavy atoms. The hidden share and the widest opening (a circle's diameter) are of the molecules' van der Waals spheres, seen from straight above. The spacing is the mean distance to the nearest molecule's foot. Charges are Bader's, for each molecule's largest fragment. All but the energies are r²SCAN+rVV10's.", "in_order": [{"molecules": 0, "per_nm2": 0.0, "protons_on_the_face": {"O–H": 6}, "dipole_e_Å": -0.49, "levels_from_the_vacuum_eV": {"highest_filled": -8.16, "lowest_empty": -1.93}}, {"molecules": 1, "per_nm2": 0.7, "energy_of_adding_eV": {"r²SCAN+rVV10": -0.87, "rev-vdW-DF2": -0.81, "optB88-vdW": -0.94, "HSE06-D3(BJ)": -0.91, "ωB97M-V": -0.88, "r²SCAN+rVV10 in VASP": -0.88}, "bonds_to_the_face": {"Si–O": {"for_each_molecule": 1.0, "mean_Å": 1.65}}, "heights_Å": [2.8], "spacing_Å": 12.0, "hidden_share": 0.2, "widest_opening_Å": 10.1, "charge_e": 0.88, "protons_on_the_face": {"O–H": 5}, "dipole_e_Å": -0.42, "levels_from_the_vacuum_eV": {"highest_filled": -7.61, "lowest_empty": -1.83}}, {"molecules": 2, "per_nm2": 1.4, "bonds_to_the_face": {"Si–O": {"for_each_molecule": 1.0, "mean_Å": 1.68}}, "heights_Å": [2.9, 2.9], "spacing_Å": 5.7, "hidden_share": 0.38, "widest_opening_Å": 6.6, "charge_e": 0.88, "protons_on_the_face": {"O–H": 4}, "dipole_e_Å": -0.27, "levels_from_the_vacuum_eV": {"highest_filled": -7.26, "lowest_empty": -1.63}}, {"molecules": 3, "per_nm2": 2.1, "bonds_to_the_face": {"Si–O": {"for_each_molecule": 1.0, "mean_Å": 1.67}}, "heights_Å": [2.9, 3.3, 4.1], "spacing_Å": 5.1, "hidden_share": 0.63, "widest_opening_Å": 5.5, "charge_e": 0.87, "protons_on_the_face": {"O–H": 3}, "dipole_e_Å": 0.02, "levels_from_the_vacuum_eV": {"highest_filled": -6.97, "lowest_empty": -1.27}}, {"molecules": 4, "per_nm2": 2.8, "is": "the full layer", "bonds_to_the_face": {"Si–O": {"for_each_molecule": 1.0, "mean_Å": 1.67}}, "heights_Å": [2.8, 2.9, 3.3, 3.6], "spacing_Å": 5.1, "hidden_share": 0.79, "widest_opening_Å": 3.2, "charge_e": 0.87, "protons_on_the_face": {"O–H": 2}, "dipole_e_Å": 0.05, "levels_from_the_vacuum_eV": {"highest_filled": -6.93, "lowest_empty": -1.22}}, {"molecules": 5, "per_nm2": 3.4, "is": "one more than the full layer", "bonds_to_the_face": {"Si–O": {"for_each_molecule": 1.0, "mean_Å": 1.67}}, "heights_Å": [1.8, 3.0, 3.3, 3.6, 4.0], "spacing_Å": 4.5, "hidden_share": 0.91, "widest_opening_Å": 1.7, "charge_e": 0.87, "protons_on_the_face": {"O–H": 1}, "dipole_e_Å": 0.27, "levels_from_the_vacuum_eV": {"highest_filled": -6.6, "lowest_empty": -0.98}}]}, "full_layer": {"criterion": "By our own criterion the layer is full once further molecules would each gain over 0.5 eV less than the first, on average. That is the least limit that we use.", "molecules": 4, "per_nm2": 2.8, "count_by_each_method_among_the_listed_coverages": {"r²SCAN+rVV10": 4, "rev-vdW-DF2": 4, "optB88-vdW": 4, "HSE06-D3(BJ)": 4, "ωB97M-V": 4}}, "values": [{"quantity": "the energy of adding the first molecule", "eV": {"r²SCAN+rVV10": -0.87, "rev-vdW-DF2": -0.81, "optB88-vdW": -0.94, "HSE06-D3(BJ)": -0.91, "ωB97M-V": -0.88, "r²SCAN+rVV10 in VASP": -0.88}, "agreement": "The slab's 5 methods with dispersion agree on the sign, and span 0.13 eV, or 15% of r²SCAN+rVV10's value."}, {"quantity": "the mean energy of adding a molecule, up to the full layer", "eV": {"r²SCAN+rVV10": -0.74, "rev-vdW-DF2": -0.69, "optB88-vdW": -0.85, "HSE06-D3(BJ)": -0.79, "ωB97M-V": -0.78}, "agreement": "The slab's 5 methods with dispersion agree on the sign, and span 0.16 eV, or 22% of r²SCAN+rVV10's value."}], "structure": {"about": "The full layer as r²SCAN+rVV10 relaxed it, in Å, without the hydrogens on carbon. The vacuum lies along +z.", "cell_in_the_plane": [[12.05, 0.0], [-0.18, 12.04]], "molecules": ["Si 12.29 0.54 16.83; C 13.71 1.32 15.93; C 12.08 1.21 18.56; C 12.46 -1.30 17.00", "Si 5.56 3.44 16.79; C 6.04 4.88 17.85; C 4.41 3.91 15.41; C 4.86 2.08 17.86", "Si 7.41 10.26 16.78; C 7.67 11.88 17.66; C 5.95 9.38 17.53; C 8.95 9.24 16.93", "Si 11.61 5.19 17.56; C 11.37 6.83 18.40; C 10.23 4.04 18.08; C 13.33 4.58 17.95"], "atoms_of_the_face_that_they_are_bonded_to": "O 7.10 10.52 15.14; O 10.93 0.88 15.94; O 7.00 2.88 16.08; O 11.53 5.35 15.91"}, "run_times": ["search for a layer's packing with the learned potential PET-MAD and D3(BJ), 6 runs (114 to 179 atoms): 257 to 544 s each on 32 vCPUs (AMD EPYC).", "r²SCAN+rVV10 relaxation in our DFT code, with the learned potential PET-MAD choosing the steps, 3 runs (101 to 137 atoms): 23 to 107 s each on 16 vCPUs (AMD EPYC).", "r²SCAN+rVV10 single point in our DFT code, with a search for lower electronic states, 8 runs (101 to 161 atoms): 40 to 53 s each on 16 vCPUs (AMD EPYC).", "anneals by molecular dynamics, and relaxations with a learned potential, and not DFT, 5 runs (113 to 161 atoms): 107 to 140 s each on one shared H100.", "r²SCAN+rVV10 start of a relaxation in our DFT code, with the learned potential PET-MAD choosing the steps, 25 runs (113 to 161 atoms): 29 to 90 s each on 16 vCPUs (AMD EPYC, Intel Xeon).", "r²SCAN+rVV10 relaxation of a molecule in our DFT code, with the learned potential PET-MAD choosing the steps, 2 runs (16 to 28 atoms): 39 to 58 s each on 8 vCPUs (AMD EPYC).", "r²SCAN+rVV10 single point of a molecule in our DFT code, with a search for lower electronic states, 2 runs (16 to 28 atoms): 29 to 48 s each on 8 vCPUs (AMD EPYC).", "search for a layer's weakest molecule with the learned potential PET-MAD and D3(BJ) (153 atoms): 95 s on 16 vCPUs (Intel Xeon).", "rev-vdW-DF2 single point in our DFT code, with a search for lower electronic states, 7 runs (101 to 161 atoms): 33 to 44 s each on 16 vCPUs (AMD EPYC).", "optB88-vdW single point in our DFT code, with a search for lower electronic states, 7 runs (101 to 161 atoms): 28 to 41 s each on 16 vCPUs (AMD EPYC).", "HSE06-D3(BJ) single point in our DFT code, with a search for lower electronic states, 7 runs (101 to 161 atoms): 12 to 17 s each on one H200.", "ωB97M-V single point in our DFT code, with a search for lower electronic states, 7 runs (101 to 161 atoms): 23 to 32 s each on one H200.", "rev-vdW-DF2 single point of a molecule in our DFT code, with a search for lower electronic states, 2 runs (16 to 28 atoms): 32 to 34 s each on 8 vCPUs (AMD EPYC, Intel Xeon).", "optB88-vdW single point of a molecule in our DFT code, with a search for lower electronic states, 2 runs (16 to 28 atoms): 39 to 48 s each on 8 vCPUs (Intel Xeon).", "HSE06-D3(BJ) single point of a molecule in our DFT code, with a search for lower electronic states (28 atoms): 15 s on one H200.", "ωB97M-V single point of a molecule in our DFT code, with a search for lower electronic states (28 atoms): 19 s on one H200.", "HSE06-D3(BJ) single point of a molecule in our DFT code, with a search for lower electronic states (16 atoms): 53 s on 8 vCPUs (Intel Xeon).", "ωB97M-V single point of a molecule in our DFT code, with a search for lower electronic states (16 atoms): 81 s on 8 vCPUs (AMD EPYC)."]}